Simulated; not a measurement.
{"formula": "NbPdP", "space_group": "Pnma", "property": "orbital make-up of the electronic states", "method": {"name": "r²SCAN, with Löwdin's projections of the states", "program": "our DFT code", "known_error": "In our tests on 61 crystals, our DFT code and VASP agreed within 0.05 eV on a centre and 1 point on a share nine times in ten, but another choice of orbitals often changes a share by 10 to 60% of itself, and typically moves a centre by 0.1 eV, or by 0.3 for an early metal's d and 0.7 for a metal's p."}, "notes": ["Our DFT code projects the states on free atoms' orbitals, made orthogonal by Löwdin's method, and our own script averages over energy, so counts and shares are approximate.", "A shell's centre is the mean energy of the middle 80% of its filled states, over all its element's atoms, and its marks are the means around their 10% and 90% points. Its count includes its share of the bonds, so a formally empty shell has one too.", "Energies are from the Fermi level, and states are counted down to −12 eV, or −17 for Nb 4d and P 3p. A shell may have gaps between its marks, so its centre is a mean and needn't be a level. Weight in a distant band can pull a mark far out, and the centre too.", "Densities of states are of both spins, and are converged to about 5%, except beside narrow peaks and in dips. Those at the Fermi level are averaged over about 0.1 eV, so beside a steep edge they take in its tail.", "The rest of the states lies in shells that aren't named, such as most elements' outer s, or in no orbital, as between the atoms. Most metals' empty p shells aren't projected on, so their neighbours' counts and shares take in part of that weight."], "structure": {"cell": {"a": 6.397, "b": 3.713, "c": 7.472}, "sites": [["Nb", "4c", 0.0271, 0.25, 0.1522], ["Pd", "4c", 0.1431, 0.25, 0.5697], ["P", "4c", 0.2658, 0.25, 0.8691]], "relaxed_in": "r²SCAN", "starting_structure": "a calculated one from the Alexandria database"}, "values": {"filled_shells": {"Nb 4d": {"electrons_per_atom": 4.4, "centre_eV": -2.98, "lower_mark_eV": -7.5, "upper_mark_eV": -0.6}, "Pd 4d": {"electrons_per_atom": 9.0, "centre_eV": -4.45, "lower_mark_eV": -6.6, "upper_mark_eV": -2.0}, "P 3p": {"electrons_per_atom": 3.6, "centre_eV": -5.39, "lower_mark_eV": -7.4, "upper_mark_eV": -1.9}}, "states_at_the_fermi_level_per_eV_per_atom": 0.24, "mean_states_per_eV_per_atom_in_ranges_from_the_fermi_level": {"−1.5 to 0 eV": 0.46, "−0.3 to 0 eV": 0.35, "0 to 0.3 eV": 0.35, "0 to 1.5 eV": 0.65}, "shares_at_the_fermi_level_percent": {"Nb 4d": 62, "Pd 4d": 18, "P 3p": 13, "the rest": 6}, "states_at_the_fermi_level_per_eV_per_atom_of_its_element": {"Nb 4d": 0.45, "Pd 4d": 0.13, "P 3p": 0.097}}, "ground_state": {"method": "r²SCAN", "program": "our DFT code", "energy_above_hull_meV_per_atom": 95, "magnetic_order": "none"}, "notes_on_the_results": {"notes": ["Within 1.5 eV of the Fermi level the density of states, per eV and atom and averaged over about 0.1 eV, is highest (1.09) at +1.45 eV. Within 1.5 eV of the Fermi level it is lowest (0.13) at −1.35 eV."]}, "run_times": {"this_property": ["Our DFT code, r²SCAN single point with density of states (12 atoms, 300 k-points, 1,782-point k-mesh for the density of states): 51 s on 16 vCPUs (Intel Xeon)."]}}